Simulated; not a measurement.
{"formula": "In2SiO5", "space_group": "Pnnm", "property": "orbital make-up of the electronic states", "method": {"name": "r²SCAN, with Löwdin's projections of the states", "program": "our DFT code", "known_error": "In our tests on 61 crystals, our DFT code and VASP agreed within 0.05 eV on a centre and 1 point on a share nine times in ten, but another choice of orbitals often changes a share by 10 to 60% of itself, and typically moves a centre by 0.1 eV, or by 0.3 for an early metal's d and 0.7 for a metal's p."}, "notes": ["Our DFT code projects the states on free atoms' orbitals, made orthogonal by Löwdin's method, and our own script averages over energy, so counts and shares are approximate.", "A shell's centre is the mean energy of the middle 80% of its filled states, over all its element's atoms, and its marks are the means around their 10% and 90% points. Its count includes its share of the bonds, so a formally empty shell has one too.", "What a shell has below the lowest energy that is counted, as in the 2s bands of N, O and F, is left out, so its count can be short.", "Energies are from the valence-band top, and states are counted down to −12 eV, or −17 for In 5s. A shell may have gaps between its marks, so its centre is a mean and needn't be a level. Weight in a distant band can pull a mark far out, and the centre too.", "The shares of the highest filled and the lowest empty state are means over any states that are degenerate with them. Those within 0.3 eV can differ, since a flatter band nearby can outweigh that state.", "The rest of the states lies in shells that aren't named, such as most elements' outer s, or in no orbital, as between the atoms.", "These states are calculated without spin–orbit coupling, which would split In 5p.", "The remaining notes are on the crystal's structure and ground state.", "The gap in r²SCAN is typically 20 to 30% too narrow, by our tests."], "values": {"filled_shells": {"In 5s": {"electrons_per_atom": 0.5, "centre_eV": -5.01, "lower_mark_eV": -6.7, "upper_mark_eV": -2.6}, "In 5p": {"electrons_per_atom": 0.7, "centre_eV": -3.3, "lower_mark_eV": -5.8, "upper_mark_eV": -1.2}, "Si 3p": {"electrons_per_atom": 0.9, "centre_eV": -4.06, "lower_mark_eV": -5.6, "upper_mark_eV": -2.2}, "O 2p": {"electrons_per_atom": 5.0, "centre_eV": -2.39, "lower_mark_eV": -5.4, "upper_mark_eV": -0.4}}, "shares_within_0.3_eV_of_the_valence_band_top_percent": {"O 2p": 95, "In 5p": 1, "the rest": 4}, "shares_within_0.3_eV_of_the_conduction_band_bottom_percent": {"In 5s": 54, "O 2p": 8, "In 5p": 4, "Si 3p": 1, "the rest": 33}, "shares_of_the_highest_filled_state_percent": {"O 2p": 95, "In 5p": 1, "the rest": 4}, "shares_of_the_lowest_empty_state_percent": {"In 5s": 59, "O 2p": 5, "In 5p": 1, "Si 3p": 1, "the rest": 35}}, "structure": {"cell": {"a": 8.48, "b": 8.612, "c": 6.267}, "sites": [["In", "4e", 0, 0, 0.2425], ["In", "4g", 0.1418, 0.3613, 0], ["Si", "4g", 0.2435, 0.7426, 0], ["O", "4g", 0.0963, 0.1316, 0], ["O", "4g", 0.1103, 0.6046, 0], ["O", "4g", 0.4111, 0.643, 0], ["O", "8h", 0.2243, 0.8506, 0.2143]], "relaxed_in": "r²SCAN", "starting_structure": "a calculated one from the Alexandria database"}, "ground_state": {"method": "r²SCAN", "program": "our DFT code", "energy_above_hull_meV_per_atom": 71, "magnetic_order": "none"}, "run_times": {"this_property": ["Our DFT code, r²SCAN single point with density of states (32 atoms, 36 k-points, 441-point k-mesh for the density of states): 43 s on 16 vCPUs (AMD EPYC)."]}}